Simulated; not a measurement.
{"formula": "ZnInGaO4", "space_group": "R3m", "property": "point defect", "of": {"defect": "Na on Zn's site"}, "method": {"name": "HSE06 supercell at one k-point, with the atoms relaxed from where r²SCAN left them after a search in PBEsol, and corrected for its size, with r²SCAN's changes of energy in a larger supercell of 175 atoms", "program": "VASP 6.6.1, with our DFT code for the band gap and the permittivities, and pydefect 0.10.1 for the correction", "known_error": "Only two deep acceptors' levels were checked, which were 0.06 and 0.13 eV deeper than measured; it binds localised holes less deeply than our study in r²SCAN, by up to 2 eV in the widest gaps; those tests had no larger supercell and no relaxation in the hybrid. This method failed a later check on impurities of many sorts, though it would have passed without the cases in Ge. It missed 11 of 52 measured levels, and we allowed at most a fifth. With each missed one put at a band edge, it was off by 17% of the gap on average, and a guess of mid-gap by 24%. That leaves out 54 more, which it hadn't settled or hadn't been run for. Of the 33 in hosts other than Ge it missed 2, and was off by 9%, against that guess's 24%."}, "notes": ["Charges from +1 to −1 were calculated, in a supercell of 63 atoms whose images lie 9.9 Å apart. There, at one mean-value k-point, away from Γ, VASP relaxed 14 defect structures with PBEsol, and then, with r²SCAN, the best at each charge that the defect held. A relaxation stops, often at its first step in the second functional, once it is predicted to gain under 4 meV more in the first or 8 meV in the second, and that gain is counted. One that runs out of steps may have up to 50 meV left. The size correction (after Kumagai and Oba) uses a static permittivity of 9.4 to 13.0 by axis.", "This Na has no valence electron left to give once the defect's charge is −1, so at +1 the further holes are on the host's atoms. Only the nearest neighbours are listed, so longer bonds may be left out.", "The remaining notes are on the crystal's structure and ground state.", "The gap of an oxide of Zn, Cd, In or tetravalent Sn in r²SCAN is often half the real one."], "caution": "Some of these results are doubtful; see the notes after them.", "structure": {"cell": {"a": 3.311, "c": 25.764}, "sites": [["Zn", "3a", 0, 0, 0], ["In", "3a", 0, 0, 0.2157], ["Ga", "3a", 0, 0, 0.4316], ["O", "3a", 0, 0, 0.0977], ["O", "3a", 0, 0, 0.3553], ["O", "3a", 0, 0, 0.5074], ["O", "3a", 0, 0, 0.9235]], "relaxed_in": "r²SCAN", "starting_structure": "a calculated one from the Materials Project"}, "values": {"host_band_gap_eV": 3.04, "stable_charges": [1, 0, -1], "further_charges_may_be_stable": true, "transition_levels": [{"charges": "+1/0", "above_valence_band_eV": 0.24, "below_conduction_band_eV": 2.8}, {"charges": "0/-1", "above_valence_band_eV": 0.63, "below_conduction_band_eV": 2.41}], "capture_of_a_carrier": {"charge_before": 0, "captures": "electron", "zero_phonon_line_eV": 2.41, "relaxation_energy_eV": 1.07, "mean_phonon_energy_meV": 47, "huang_rhys_factor": 22.9, "classical_barrier_to_nonradiative_capture_eV": 0.42, "emission_peak_if_radiative_eV": 1.34, "emission_width_at_300_K_eV": 0.62}}, "ground_state": {"method": "r²SCAN", "program": "our DFT code", "energy_above_hull_meV_per_atom": 22, "magnetic_order": "none"}, "notes_on_the_results": {"notes": ["VASP then relaxed the perfect cell and four of the defect's structures in HSE06, on the same lattice. The perfect cell's atoms moved by up to 0.02 Å, which gained 0.02 eV, and the defect's structures were given the same moves beforehand. The valence-band top is the perfect cell's highest level, moved by r²SCAN's step from its k-point to the true top. The gap of 3.04 eV is HSE06's by our DFT code on r²SCAN's structure, plus the 0.03 eV by which relaxing widened it at the cell's k-point.", "With r²SCAN, VASP also relaxed the states that are stable or nearly so in a larger supercell, of 175 atoms whose images lie 12.8 Å apart, and corrected them likewise. That changed their energies by −0.07 eV at +1, −0.03 eV at 0 and −0.05 eV at −1. HSE06 wasn't run in that cell, and its energies at those charges are given the same changes.", "As the Fermi level rises through the gap, the defect's charge goes from +1 to 0, then −1. (+1/0) lies 0.24 eV above the valence-band top and 2.80 eV below the conduction-band bottom. (0/−1) lies 0.63 eV above the valence-band top and 2.41 eV below the conduction-band bottom.", "Counting from the valence-band top, the study from r²SCAN's energies, in HSE06's gap of 3.01 eV on r²SCAN's structure, has (0/−1) at 0.87 eV. That study's energy at a charge of 0 isn't plain r²SCAN's, whose self-interaction tends to spread a carrier. The trapped hole's energy is taken from its orbital, as calculated in the same structure without that carrier.", "At a charge of −1, it has 5 O at 2.15 to 2.44 Å, where Zn had 5 O at 1.98 to 2.53 Å. At a charge of 0, with one unpaired electron and 78% of the atoms' spin on one O, it has 5 O at 2.13 to 2.42 Å, where Zn had 5 O at 1.98 to 2.53 Å. At a charge of +1, it has 5 O at 2.08 to 2.32 Å, where Zn had 4 O at 1.99 Å, and lies 0.5 Å off the site, and 2 O atoms have moved 0.9 Å off their sites, and two O have formed a bond of 1.48 Å.", "The defect's own relaxation in HSE06 gained 0.13 eV at +1, 0.18 eV at 0 and 0.01 eV at −1. With self-interaction taken out, the study in r²SCAN traps a hole 0.87 eV from the valence-band top, at a charge of 0. Methods can differ by half an eV or more on such a carrier, even on one structure.", "At a charge of 0 the defect can capture an electron from the conduction-band bottom, which frees 2.41 eV. The atoms then move, by 2.5 amu^½ Å in mass-weighted distance, and give 1.07 eV to phonons, so the emission peaks at 1.34 eV. Of that relaxation, 0.28 eV is the correction for the cell's size, mostly for the ions' polarisation beyond it. The motion and its forces are only those within the cell. By the forces that set off that motion, the phonons' mean energy is 47 meV, and so the Huang–Rhys factor is 23. That makes the band 0.53 eV wide at half its height in the cold, and 0.62 eV at 300 K. The two states' parabolas cross 0.42 eV up, which is the classical barrier to capture without light. Any error in HSE06's gap passes into these energies. Stiff modes rule the phonons' mean energy, so the Huang–Rhys factor is a lower bound. In our one test, HSE06 put the emission of C in GaN 0.6 eV too low.", "No starting structure put a second hole into the first one's distortion, so a state with two may lie lower than any here, which would deepen its level or add one.", "In the study in r²SCAN, the last hole at a charge of +1 is bound hardly more deeply, if at all, than one that traps itself in the perfect crystal, which gains perhaps 0.25 eV with its self-interaction avoided. So it may belong or pass to the host, and that charge may not be stable. HSE06 often makes so wide a gap too narrow, by a few tenths of an eV or, in the widest, by over 2 eV, so levels may lie further from one edge or both than is given, and one just inside the true gap may be missed.", "The functionals r²SCAN, HSE06 and DD-RSH-CAM agree that this defect can turn negative (an acceptor level), but not on whether it can also turn positive (a donor level): in r²SCAN it is stable at a charge of 0 and −1; in HSE06 and DD-RSH-CAM at +1, 0 and −1. A level counts here however deep it is, and needn't dope the crystal. Further charges may be stable in each. Of the levels that can be compared, (0/−1) differs most: r²SCAN, HSE06 and DD-RSH-CAM put it 29%, 21% and 44% of the way up their gaps, and differ by 23% of the gap. These results aren't independent: each hybrid starts from r²SCAN's structures and spins and tries no other charge, and r²SCAN takes HSE06's band edges.", "Across a series of dopants on Zn's site in this crystal, r²SCAN, HSE06 and DD-RSH-CAM mostly agree on the trend of the levels that all three give as values. Among 15 dopants, 74 pairs of those levels have the same charges and lie at least 5% of the gap apart in some functional, and all three put 62 of these pairs in the same order. That leaves out any level that one of them doesn't settle, on which they may agree less. On whether a dopant can turn positive, negative, both or neither anywhere in the gap, they agree for 13 of the 15 whose stable charges all three give."]}, "run_times": {"this_property": ["Our DFT code, r²SCAN single point (7 atoms, 121 k-points): 4 s on 4 vCPUs (AMD EPYC).", "Our DFT code, HSE06 single point with band energies (7 atoms, 121 k-points, bands at 3 k-points): 31 s on 16 vCPUs (AMD EPYC).", "Our DFT code, r²SCAN single point with band energies (7 atoms, 432 k-points, bands at 4 k-points): 5 s on 4 vCPUs (AMD EPYC).", "Our DFT code, r²SCAN DFPT Γ-point phonons, permittivity and Born charges with their ground state (7 atoms, 256 k-points, further k-points of its own for the field's response): 15 s on 16 vCPUs (AMD EPYC).", "pydefect, finite-size charge corrections, 29 runs: 2 to 4 s each on 4 vCPUs, summing to 67 s.", "Its runs, timed or not, include those on the perfect crystal, and the semilocal search for the defect's structures."]}}